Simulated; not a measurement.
{"formula": "SrMnInCl5", "space_group": "C2/c", "property": "altermagnetism and spin splitting", "method": {"name": "r²SCAN+U+rVV10 (U = 1.7 eV on Mn)", "program": "dft", "known_error": "Its classing of a given order agreed with a second analysis for all 137 antiferromagnets in our tests, so it is as sure as the calculated order and structure."}, "notes": ["These values belong to the calculated collinear order, which may well not be the real one, and another order would have others.", "The remaining notes are on the crystal's structure and ground state.", "In our tests on five chlorides and bromides, the gap in r²SCAN with a U was up to 1.5 eV too narrow.", "r²SCAN+U+rVV10 can choose the wrong magnetic order, or give one to a crystal that really has none."], "caution": "The crystal's structure or ground state is in some doubt; see the notes after the results.", "structure": {"cell": {"a": 8.913, "b": 12.286, "c": 9.784, "beta": 111.84}, "sites": [["Sr", "4a", 0, 0, 0], ["Mn", "4e", 0, 0.3208, 0.25], ["In", "4e", 0, 0.6551, 0.25], ["Cl", "4e", 0, 0.8898, 0.25], ["Cl", "8f", 0.1332, 0.2073, 0.1334], ["Cl", "8f", 0.1741, 0.4259, 0.4501]], "relaxed_in": "r²SCAN+U+rVV10 (U = 1.7 eV on Mn)", "starting_structure": "a calculated one from the Alexandria database"}, "values": {"is_altermagnet": false, "largest_spin_moment_within_a_sphere_μB": 4.35}, "ground_state": {"method": "r²SCAN+U+rVV10", "program": "dft", "energy_above_hull_meV_per_atom": 97, "magnetic_order": "antiferromagnetic", "kind_of_order_is_decided_in_this_method": false}, "notes_on_the_results": {"notes": ["In the calculated order, spins are opposed in all of the Mn–Mn pairs at 5.53 Å and in all at 6.58 Å. The real crystal's pattern can be another.", "It isn't an altermagnet, since an inversion takes one spin's atoms to the other's, which makes the two spins' bands the same at every k-point. None of the orders that were searched is one.", "The remaining notes are on the crystal's structure and ground state.", "The magnetic order is undecided, since the lowest states are too close to rank with confidence.", "The gap depends on the order: in r²SCAN+U+rVV10 and on the same k-points, another state, with a net moment of 5.0 μB per formula unit, has a gap that is 0.06 eV narrower."]}}